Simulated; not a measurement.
{"formula": "YMnRh2", "space_group": "Fm-3m", "property": "magnetocrystalline anisotropy and orbital moments", "method": {"name": "r²SCAN with spin–orbit coupling, by second variation with a local stand-in for r²SCAN's exchange–correlation kernel in the spins' response", "program": "dft", "known_error": "We haven't tested its orbital moments against measurements."}, "notes": ["Orbital moments are means over a site's atoms, within atomic spheres, in second variation, and positive where parallel to the atom's spin.", "The finest k-mesh has 512 points, with 50 empty bands and a smearing of 0.1 eV.", "The remaining notes are on the crystal's structure and ground state.", "r²SCAN can give a metal moments that are too large, or that the real one lacks, and can choose the wrong order."], "structure": {"cell": {"a": 6.47}, "sites": [["Y", "4a", 0, 0, 0], ["Mn", "4b", 0.5, 0.5, 0.5], ["Rh", "8c", 0.25, 0.25, 0.25]], "relaxed_in": "r²SCAN", "starting_structure": "a calculated one from the Alexandria database"}, "values": {"anisotropy_constant_MJ_per_m3": null, "spin_magnetisation_T": 0.79, "orbital_moments_μB": {"spins along a": {"Mn": 0.008, "Rh": 0.021}}}, "ground_state": {"method": "r²SCAN", "program": "dft", "energy_above_hull_meV_per_atom": 31, "magnetic_order": "ferromagnetic"}, "notes_on_the_results": {"notes": ["Spin–orbit coupling is added to the collinear state by second variation. In r²SCAN the spin moments within atomic spheres are Y −0.09, Mn 4.12, Rh 0.38 μB.", "The crystal and its order are cubic, so to second order in the coupling no direction is favoured. The fourth-order constant that is left isn't calculated. In a metal it is usually some hundredths of a MJ/m³, but can be much more where an atom has a large orbital moment."]}, "run_times": {"this_property": ["r²SCAN single point with force-theorem magnetic anisotropy (4 atoms, 8×8×8 k-mesh, spin-polarised): 18 s on 4 vCPUs (AMD EPYC)."]}}